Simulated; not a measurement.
{"series": "Capture at the levels of Al_Si–Al_Si in α-quartz SiO₂", "what_changes": "the charge", "about": "These values are gathered from the members' own records, and the series may have further members that aren't given here. A pair of members is compared in the methods that have both. The methods disagree on it if two put it in opposite orders, each by more than any stated margin, and it's otherwise too close to tell if one is within that margin. Signs are counted likewise. A percentage is null where the mean size is within the margin. Agreement between methods doesn't show that they're right.", "quantities": [{"quantity": "the level above the valence band, in eV", "methods_and_checks": ["DFT, in supercells of 120 to 224 sites, with the screened hybrid HSE06, r²SCAN with 1/ε∞ of exact exchange (DD-r²SCAN), the middle-range hybrid HISS and plain r²SCAN. Each has its own band edges and its own curves, along the line between the two charges' minima. A small v is a vacancy. HSE06's levels passed their lab check, missing 55 measured ones, mostly in Si, Ge and GaN, by 0.13 eV on average (10% of the gap), while HISS's and r²SCAN's failed it. HSE06's differences within a host missed by 0.14 eV, nearly their own mean size, its only three in oxides were about 0.4 eV too shallow, and no gate oxide or silicon nitride was checked."], "members": [{"member": "(+1/0)", "note": "Its own record has further notes. It's outside the gap in r²SCAN.", "DD-r²SCAN": 1.85, "HISS": 0.74, "r²SCAN": -0.14}, {"member": "(0/-1)", "note": "Its own record has further notes.", "HSE06": 1.12, "DD-r²SCAN": 2.4, "HISS": 1.65, "r²SCAN": 0.07}, {"member": "(-1/-2)", "note": "Its own record has further notes.", "HSE06": 3.39, "DD-r²SCAN": 5.31, "HISS": 4.13, "r²SCAN": 2.56}]}, {"quantity": "the mean of the two charges' relaxation energies, in eV", "methods_and_checks": ["DFT, in supercells of 120 to 224 sites, with the screened hybrid HSE06, r²SCAN with 1/ε∞ of exact exchange (DD-r²SCAN), the middle-range hybrid HISS and plain r²SCAN. Each has its own band edges and its own curves, along the line between the two charges' minima. A small v is a vacancy. These missed their lab check: 20 in HSE06, mostly in GaN, were too large by 0.17 eV on average (53% of their mean), as an offset and not a factor, though changes within a host were good to 28%."], "members": [{"member": "(+1/0)", "note": "Its own record has further notes. HSE06's, HISS's and r²SCAN's rest on an extended curve.", "HSE06": 1.16, "DD-r²SCAN": 1.64, "HISS": 1.53, "r²SCAN": 0.45}, {"member": "(0/-1)", "note": "Its own record has further notes.", "HSE06": 3.6, "DD-r²SCAN": 4.6, "HISS": 4.4, "r²SCAN": 2.68}, {"member": "(-1/-2)", "note": "Its own record has further notes.", "HSE06": 1.36, "DD-r²SCAN": 1.57, "HISS": 1.54, "r²SCAN": 1.08}], "agreement": {"margin": 0.03, "all methods": {"on_each_member's_sign": {"agree": 3, "disagree": 0}}, "DD-r²SCAN against HSE06": {"on_each_member's_sign": {"agree": 3, "disagree": 0}, "mean_difference": 0.563, "mean_absolute_difference_as_percent_of_the_mean_size": 27.6, "mean_absolute_difference_in_changes_between_members_as_percent_of_their_mean_size": 32.4}, "HISS against HSE06": {"on_each_member's_sign": {"agree": 3, "disagree": 0}, "on_each_pair's_order": {"disagree": 0}, "mean_difference": 0.45, "mean_absolute_difference_as_percent_of_the_mean_size": 22.1, "mean_absolute_difference_in_changes_between_members_as_percent_of_their_mean_size": 25.4}, "r²SCAN against HSE06": {"on_each_member's_sign": {"agree": 3, "disagree": 0}, "on_each_pair's_order": {"agree": 3, "disagree": 0}, "mean_difference": -0.637, "mean_absolute_difference_as_percent_of_the_mean_size": 31.2, "mean_absolute_difference_in_changes_between_members_as_percent_of_their_mean_size": 26.2}}}, {"quantity": "the classical barrier to capturing a hole, in eV, where the level is in the gap and the curves give one under 2.5", "methods_and_checks": ["DFT, in supercells of 120 to 224 sites, with the screened hybrid HSE06, r²SCAN with 1/ε∞ of exact exchange (DD-r²SCAN), the middle-range hybrid HISS and plain r²SCAN. Each has its own band edges and its own curves, along the line between the two charges' minima. A small v is a vacancy. These missed their lab check: half of 16 in HSE06 were 0.12 to 2.3 eV where the measured activation energy is under 0.09, so a high one doesn't show that the real capture is slow."], "members": [{"member": "(+1/0)", "note": "Its own record has further notes. HSE06's, DD-r²SCAN's and HISS's rest on an extended curve.", "DD-r²SCAN": 0.03, "HISS": 0.08}, {"member": "(0/-1)", "note": "Its own record has further notes.", "r²SCAN": 0.08}, {"member": "(-1/-2)", "note": "Its own record has further notes. HSE06's and HISS's rest on an extended curve."}]}]}